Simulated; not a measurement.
{"formula": "Na2CuAuTe2", "space_group": "P-6m2", "property": "Bader charges", "method": {"name": "r²SCAN+rVV10, with Bader's analysis of the density", "program": "our DFT code", "known_error": "In our tests on over 100 crystals, our DFT code's and VASP's mean charges of an element differed by 0.01 e in the median, and by about 0.3 e at most, in perchlorates, where our DFT code's match a calculation with all the electrons."}, "notes": ["Sites are numbered by element in the order of the structure's list, and are given only where an element's atoms differ by 0.05 e or more.", "A Bader charge is not an oxidation state: in a salt it's usually smaller, and in an alloy it also counts how the atoms share the space.", "Our own script averages the atoms' charges, and gives any maximum of the density on a bond between two like atoms of a non-metal or metalloid to those atoms.", "Electrons between the atoms, as in an electride, count as an atom's unless the density has a maximum there.", "The values leave out spin–orbit coupling.", "The remaining notes are on the crystal's structure and ground state.", "The ground state's two gaps alone don't show whether spin–orbit coupling has inverted the bands.", "r²SCAN+rVV10 puts Cu's and Ag's filled d levels too high, so such a compound's gap is typically 0.6 to 1.1 eV too narrow, and can close."], "values": {"mean_charges_e": {"Na": 0.86, "Cu": 0.08, "Au": -0.52, "Te": -0.64}, "charges_of_unlike_sites_e": {"Te1": -0.36, "Te2": -0.92}, "mean_basin_volumes_Å3": {"Na": 9.9, "Cu": 20.5, "Au": 29.6, "Te": 39.2}}, "structure": {"cell": {"a": 4.543, "c": 8.291}, "sites": [["Na", "2g", 0, 0, 0.2481], ["Cu", "1c", "1/3", "2/3", 0], ["Au", "1f", "2/3", "1/3", 0.5], ["Te", "1d", "1/3", "2/3", 0.5], ["Te", "1e", "2/3", "1/3", 0]], "relaxed_in": "r²SCAN+rVV10", "starting_structure": "a calculated one from the Open Quantum Materials Database"}, "ground_state": {"method": "r²SCAN+rVV10", "program": "our DFT code", "energy_above_hull_meV_per_atom": 51, "magnetic_order": "none"}, "run_times": {"this_property": ["Our DFT code, r²SCAN+rVV10 single point with Bader charges (6 atoms, 726 k-points): 31 s on 4 vCPUs (Intel Xeon)."]}}